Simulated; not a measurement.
{"formula": "AcCuZr2N4", "space_group": "Cmcm", "property": "effective masses", "method": {"name": "r²SCAN without spin–orbit coupling or phonons, as the bare bands' conductivity masses, averaged over each edge's carriers at 300 K", "program": "The DFT code and BoltzTraP2 26.3.1"}, "notes": ["A carrier's mass is the harmonic mean over directions.", "The distance to the next band is the least at one k-point, among the states within 0.1 eV of the edge.", "Coordinates of k are in the reciprocal axes of the conventional cell."], "caution": "Some of these results are doubtful; see the notes after them.", "structure": {"cell": {"a": 3.372, "b": 11.199, "c": 11.316}, "sites": [["Cu", "4c", 0, 0.1645, 0.25], ["Ac", "4c", 0, 0.8987, 0.25], ["Zr", "8f", 0, 0.3646, 0.5558], ["N", "4a", 0, 0, 0], ["N", "4c", 0, 0.5647, 0.25], ["N", "8f", 0, 0.2624, 0.1045]], "relaxed_in": "r²SCAN", "starting_structure": "a calculated one from the Alexandria database"}, "values": {"electron_mass_mₑ": 1.0, "electron_masses_by_direction_mₑ": {"along a": 0.53, "along b": 1.3, "along c": 3.1}, "electron_density_of_states_mass_mₑ": 2.3, "effective_density_of_conduction_states_at_300_K_per_cm3": 8.5e+19, "conduction_bottom_at": "near k = (0, 0.75, 0)", "distance_to_the_next_conduction_band_eV": 0.0, "hole_mass_mₑ": 0.81, "hole_masses_by_direction_mₑ": {"along c": 0.59, "along a": 0.69, "along b": 1.8}, "hole_density_of_states_mass_mₑ": 1.1, "effective_density_of_valence_states_at_300_K_per_cm3": 2.7e+19, "valence_top_at": "Γ", "distance_to_the_next_valence_band_eV": 0.02}, "ground_state": {"method": "r²SCAN", "program": "dft", "energy_above_hull_meV_per_atom": 2, "magnetic_order": "none"}, "notes_on_the_results": {"notes": ["HSE06 puts the conduction bottom at zone-boundary point k = (0, 1, 0), so the electrons' masses may differ from these.", "The gap of these bands, 0.32 eV, is well under HSE06's with spin–orbit coupling, 0.83, so their edges may be other states than the real ones, or have other shapes.", "The remaining notes are on the crystal's structure and ground state.", "In r²SCAN, a gap as narrow as this crystal's is often half the real one, or less."], "on_the_method": {"known_error": "These bands' gap is far from HSE06's, which our tests don't cover, and a light band's mass can then be off by a factor of two or more."}}, "run_times": {"this_property": ["r²SCAN single point with band energies, 6 runs (16 atoms, 96 k-points): from 18 s (bands at 54 k-points) to 72 s (bands at 253 k-points) on 16 vCPUs (Intel Xeon), summing to 4.5 min.", "r²SCAN single point with band energies (16 atoms, 96 k-points, bands at 1 k-point): 26 s on 4 vCPUs (Intel Xeon).", "BoltzTraP2, band interpolation and Boltzmann transport (16 atoms, 6 bands, 700 irreducible k-points): 20 s on 4 vCPUs (Intel Xeon).", "Together these used 75 vCPU-minutes."]}}